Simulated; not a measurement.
{"material": "amorphous Ti₀.₇Nb₀.₃O₁.₅₆N₀.₃₉ on GaN", "family": "amorphous insulators on GaN and silicon carbide", "design": {"channel": "GaN", "host": "Ti", "guest": "Nb", "share": 0.3, "nitrogen": 0.2}, "what": "band alignment of amorphous Ti₀.₇Nb₀.₃O₁.₅₆N₀.₃₉ on GaN(0001)", "method": "The line-up is the mean of 10 stacks in r²SCAN, and the insulator's edges are the median of 6 vibrating cells in dielectric-dependent PBE0. All were quenched with the learned potential PET-MAD. The channel's edges are HSE06's, with spin–orbit coupling. The code is our DFT code, but for the channel's lattice and spin–orbit shift and the permittivity, which are VASP's. The interfaces are abrupt, with no interlayer. A stack has a gap if r²SCAN gives it over 0.3 eV at its one k-point. The others are averaged in, and the barriers are unsound if they are the majority. The optical permittivity is from r²SCAN in VASP.", "check_against_measurements": {"summary": "Barriers for holes were compared with 18 photoemission values from three groups, mostly of simple oxides on GaN. A change of insulator within one group's values was 0.63 eV off, against 1.03 eV for predicting no change, but among the metal oxides alone it was hardly better than predicting no change. Barriers for electrons failed the same check (1.6 eV off, no better than no change), and oxynitrides, the interface's own dipole and the other properties are unchecked.", "properties": {"barrier for holes": {"bar": "missed, with an error in a change of 0.63 eV, where 0.5 was allowed and predicting no change gives 1.03", "least_change_taken_as_resolved": "0.65 eV"}}, "failed": {"barrier for electrons": "an error in a change of 1.63 eV, against a bar of 0.50 and 1.60 for predicting no change"}}, "known_limit": "Against 12 measured cases on GaN and SiC, ten of this method's conduction edges were within about 0.8 eV, as often high as low. MgO's was about 3 eV too low, and that of an oxide of Al and Ti 1.5 eV too high. So a change in the barrier for electrons between insulators was no better than predicting none.", "caveats": ["By our own rule, a cell is partly crystallised if its cations' strongest Bragg peak is over half a perfect crystal's. Glassy ones have 0.15 to 0.4 of it, and some lie between.", "The hybrid's gaps of these glasses can miss those of real films by about 2 eV either way. Silica's is 9.9 eV against a measured 8.9 (Afanas'ev and Stesmans, 2000), and MgO's barriers on GaN are 2.3 eV for holes and 0.1 for electrons, against a measured 1.2 and 2.8 (Supardan and colleagues, 2019)."], "against_photoemission": "This very pair wasn't compared. In the check's TiO₂ on GaN, the insulator's conduction edge over the channel's valence edge is 0.53 eV above one group's measured value, and the barrier for holes is 0.34 eV above one group's measured value. Nitrogen moves the valence edge, and this design may miss by another amount.", "percent_of_stacks_with_a_gap": 100.0, "channel_gap_ev": 3.154, "values": {"electron_barrier_ev": 0.273, "hole_barrier_ev": 0.177, "insulator_gap_ev": 3.604, "density_g_cm3": 3.81, "optical_permittivity": 5.602}, "standard_errors_of_sampling": {"electron_barrier_ev": 0.09, "hole_barrier_ev": 0.086, "insulator_gap_ev": 0.029, "density_g_cm3": 0.054, "optical_permittivity": 0.08}, "partly_crystallised_but_counted_with_the_rest": {"stacks": "0 of 10", "cells_of_the_glass": "0 of 6"}, "definitions": "The barrier for holes is the channel's valence edge less the insulator's, and that for electrons is the insulator's conduction edge less the channel's. By our own rule, the glass's valence edge passes over one filled level for every 20 anions, which in oxides usually puts it 0.2 to 0.7 eV under the highest, and with nitrogen can put it further. Its conduction edge passes over up to as many empty levels that are spread over fewer than ten atoms.", "run_times": ["r²SCAN and HSE06 on the channel's crystal in our DFT code (4 atoms): 11 s on 16 vCPUs (Intel Xeon).", "melt, quench and vibrations of the glass with PET-MAD, 6 runs (109 atoms): 2,332 to 2,613 s each on 4 vCPUs (AMD EPYC).", "r²SCAN relaxation of the glass in our DFT code, 6 runs (109 atoms): 186 to 731 s each on 16 vCPUs (AMD EPYC, Intel Xeon).", "levels of the glass in our DFT code, once with HSE06 and twice with dielectric-dependent PBE0, 6 runs (109 atoms): 435 to 658 s each on 16 vCPUs (Intel Xeon).", "melt and quench of the insulator on the channel with PET-MAD, 10 runs (286 atoms): 554 to 1,786 s each on 16 vCPUs (AMD EPYC, Intel Xeon).", "r²SCAN relaxation of the stack in our DFT code, 10 runs (376 atoms): 370 to 1,316 s each on 16 vCPUs (AMD EPYC, Intel Xeon)."]}